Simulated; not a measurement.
{"material": "amorphous SiO₂/largely crystalline HfO₂ with an oxide layer of 50% Al and 50% Be, at 3.6×10¹⁴ cations/cm²", "family": "thinner and thicker dipole layers between amorphous silica and largely crystalline hafnia", "design": {"dopant": "Be", "codopant": "Al", "share": 50, "cations": 4}, "added_cations_1e14_per_cm2": {"Al": 1.81, "Be": 1.81}, "method": "Learned potentials made this structure. NEP89 quenched the two films, and PET-MAD relaxed them, and then, with every mass set to 25 u, melted the middle of the stack at 5000 K, held it at 3200 K for 4.5 ps, cooled it to 1400 K in 9 ps and then to 100 K, and relaxed it. r²SCAN at 500 eV (PAW, Γ point, dipole correction) then relaxed it for up to 12 steps, towards 0.12 eV/Å. Atoms tagged 0 stayed where the potentials put them, and those tagged 2 moved as one body. The undoped stacks' and crystalline oxides' values were calculated beforehand in the DFT code, with the same PAW files. A threshold shift is the vacuum step of a blank, which is the same stack with a layer of HfO₂, less this stack's. The blank's layer has as many cations as this one. What HSE06 adds to the blank is taken from a blank with eight. No cell was tested for whether bonds still join the silica to the hafnia.", "check_against_measurements": "At this dose the method failed its check. With La, Al and Y, mean shifts from the blank were 0.165 V off, where predicting no shift gives 0.166, though the three came out in the measured order. From the stack with no layer, which wasn't the check's zero, they were 0.05 V off. The measured values were interpolated or scaled from other doses, and the other elements and quantities are unchecked at this one. Measured with Al alone, in other stacks: +40 mV for each 10¹⁴/cm² (Suarez-Segovia et al., IEEE Electron Device Letters), and +0.12 V for 0.56 nm of its oxide (Zheng et al., IEEE Transactions on Electron Devices, 2022). No measured shift was compared for Be.", "limits": "There is no silicon channel, gate metal or fixed charge, and the layer was put at the interface by hand. The potentials have no explicit long-range electrostatics. PET-MAD's energies favour large dipoles more than r²SCAN's do, so it probably exaggerates differences between layers. The slab's free faces can set its gap. The melt's height is fixed by an assumed volume for each oxide, which the added thickness mostly repeats.", "note": "This is one small glass. Its step scatters from glass to glass by 0.6 to 1.2 V, depending on the layer, so only the mean of many is a prediction. A state's shares are as the DFT code divides it among the atoms, and another division would give other shares.", "zero_of_the_shifts": "The blank only adds HfO₂ to HfO₂, which should shift nothing, yet its vacuum step lies 0.21 ± 0.05 V from that of the stack with no layer, for an unknown cause. So the zero of these shifts is unsure by about that much, and those from the blank were mostly more negative than the measured ones.", "threshold_shift_of_all_cells_V": {"mean": 0.135, "standard_error": 0.071, "cells": 126, "mean_from_the_stack_with_no_layer": 0.341}, "r2SCAN": {"vacuum_step_hafnia_less_silica_eV": -1.694, "slab_gap_eV": 4.389, "highest_filled_state_shares": {"O": 0.95, "Si": 0.0, "Hf": 0.05, "Be": 0.0, "Al": 0.0}, "lowest_empty_state_shares": {"O": 0.43, "Si": 0.01, "Hf": 0.56, "Be": 0.0, "Al": 0.0}, "threshold_shift_V": 0.283, "largest_force_left_eV_per_angstrom": 0.425, "dopants": {"Al": {"effective_coordination_number": 3.48, "oxygen_bond_angstrom": 1.712, "share_of_its_oxygens_on_Si": 0.57, "share_of_its_oxygens_on_Hf": 0.43}, "Be": {"effective_coordination_number": 3.42, "oxygen_bond_angstrom": 1.605, "share_of_its_oxygens_on_Si": 0.14, "share_of_its_oxygens_on_Hf": 1.0}}, "Si_O_Si_bridges": 41, "oxygens_on_one_Si": 14, "O_O_bonds": 0}, "structure_from_the_learned_potentials": {"cell_angstrom": [10.5, 10.5, 28.0], "elements": "O Si O Si O O Si Si O Si O Si O O O O Si O O O O Si Si O O O Si O O O O O Si O O O O Si O O O O Si O O Si Si Si O O O Si O O Si O O O O O O Si Si O O O O O Si Si Si Si O Hf O O Hf O O O Hf Hf O O O Hf O Hf O Hf O O Hf O O O O Hf O O O O O Hf Hf O O Hf Hf O O Hf Hf O Hf O O Hf O O O O O O O O Hf O Hf O Hf O O O O O O Hf O O O Hf Hf Hf Be O O Al O O O Be Al", "tags": "001110000111110001010111100110010101011101101011111100110110000000000011112222222112121111212222121111112121222222222121111222211122121211112111111111111", "positions_angstrom": [[10.264, 2.8, 5.753], [2.263, 7.018, 7.298], [6.409, 6.981, 12.39], [8.769, 9.882, 15.266], [4.1, 5.583, 12.978], [3.798, 2.827, 8.542], [10.419, 5.594, 7.793], [8.931, 3.667, 6.262], [3.517, 6.931, 6.294], [4.808, 7.047, 12.636], [7.794, 0.413, 10.574], [4.364, 2.534, 10.035], [5.912, 3.646, 14.066], [5.871, 1.963, 9.901], [2.628, 7.058, 8.878], [5.298, 7.05, 8.118], [6.586, 6.3, 8.71], [1.466, 0.55, 13.989], [7.691, 7.498, 8.776], [8.747, 6.527, 10.956], [1.378, 5.684, 7.114], [0.1, 1.363, 13.786], [4.24, 0.379, 12.009], [7.684, 4.712, 12.387], [9.16, 2.56, 10.274], [4.754, 1.205, 6.601], [3.985, 2.627, 6.938], [3.552, 1.434, 10.946], [3.114, 9.825, 12.549], [5.816, 10.239, 8.572], [1.142, 0.468, 6.383], [3.622, 10.014, 15.253], [9.658, 3.0, 8.823], [4.919, 0.969, 13.343], [2.437, 2.69, 6.39], [0.484, 2.865, 14.319], [10.167, 6.987, 8.57], [7.325, 5.976, 11.502], [4.371, 3.9, 10.878], [5.371, 10.116, 11.126], [7.506, 3.908, 5.476], [1.565, 8.071, 11.044], [6.265, 0.38, 10.006], [3.308, 9.922, 7.693], [7.62, 2.184, 12.518], [5.055, 7.336, 6.531], [8.616, 1.552, 11.415], [9.029, 7.478, 9.668], [6.44, 5.649, 10.175], [9.452, 8.89, 10.256], [9.979, 1.131, 12.273], [3.34, 4.606, 11.886], [1.452, 8.335, 6.789], [1.031, 9.946, 8.79], [2.68, 7.055, 10.506], [2.562, 3.587, 12.843], [5.306, 8.948, 6.307], [2.349, 5.54, 11.004], [4.103, 7.458, 11.214], [5.923, 6.235, 5.666], [10.247, 4.506, 8.975], [1.723, 9.815, 7.368], [6.281, 4.722, 6.237], [6.855, 5.044, 7.726], [4.933, 3.802, 6.309], [8.547, 2.899, 7.645], [9.44, 5.187, 6.572], [0.447, 2.175, 8.238], [0.943, 2.064, 6.668], [4.836, 10.209, 7.266], [2.48, 9.83, 14.036], [7.367, 3.525, 13.419], [9.697, 2.52, 17.259], [2.324, 10.47, 18.309], [0.56, 6.399, 22.461], [0.555, 8.84, 22.523], [9.309, 2.453, 22.1], [2.305, 6.448, 20.502], [4.055, 6.398, 22.459], [2.306, 1.2, 20.518], [2.306, 7.694, 22.091], [2.116, 4.286, 14.636], [9.568, 0.724, 14.84], [9.306, 9.173, 20.709], [7.507, 7.653, 18.117], [5.808, 2.452, 22.1], [2.781, 8.579, 17.681], [5.78, 1.107, 18.293], [9.432, 5.758, 16.521], [2.096, 6.705, 18.337], [5.803, 6.452, 20.502], [7.448, 2.344, 18.451], [0.559, 5.035, 20.984], [2.306, 3.918, 20.703], [7.557, 8.841, 22.524], [0.557, 3.597, 22.519], [7.456, 10.347, 18.943], [9.306, 7.696, 22.093], [4.167, 10.484, 18.975], [5.176, 7.099, 16.736], [7.714, 5.104, 18.857], [3.828, 5.438, 18.663], [0.399, 10.498, 18.873], [9.888, 3.864, 15.868], [4.057, 10.287, 21.0], [0.307, 7.663, 17.607], [9.309, 6.448, 20.506], [0.374, 7.19, 15.546], [7.558, 10.288, 21.003], [5.808, 3.923, 20.705], [7.558, 1.155, 22.477], [2.307, 2.45, 22.101], [0.557, 10.287, 21.001], [9.31, 3.918, 20.701], [7.56, 5.035, 20.982], [0.56, 1.153, 22.477], [4.055, 8.839, 22.521], [9.124, 1.021, 18.341], [4.058, 1.153, 22.476], [4.593, 2.713, 18.477], [3.797, 3.858, 15.863], [5.784, 1.848, 16.211], [1.356, 3.973, 16.514], [5.808, 9.177, 20.713], [7.56, 3.598, 22.515], [5.807, 1.204, 20.518], [5.806, 7.695, 22.091], [0.606, 5.557, 14.437], [9.261, 6.568, 18.352], [7.331, 9.949, 14.555], [4.056, 5.034, 20.984], [2.306, 9.173, 20.71], [6.291, 4.493, 17.044], [9.308, 1.199, 20.52], [0.591, 5.442, 18.882], [7.555, 6.4, 22.455], [5.937, 9.899, 16.978], [2.994, 3.407, 17.661], [2.389, 1.563, 17.273], [2.38, 6.438, 16.278], [4.056, 3.596, 22.517], [5.62, 0.232, 15.077], [3.705, 7.959, 15.82], [5.923, 6.176, 18.216], [7.282, 9.277, 17.69], [1.838, 8.434, 14.619], [4.557, 7.877, 13.993], [5.539, 3.543, 15.735], [8.632, 10.031, 16.903], [9.533, 8.496, 14.956], [8.37, 3.569, 14.679], [7.25, 3.793, 18.078], [0.613, 9.136, 10.163]]}, "structure_after_r2SCAN": {"cell_angstrom": [10.5, 10.5, 28.0], "elements": "O Si O Si O O Si Si O Si O Si O O O O Si O O O O Si Si O O O Si O O O O O Si O O O O Si O O O O Si O O Si Si Si O O O Si O O Si O O O O O O Si Si O O O O O Si Si Si Si O Hf O O Hf O O O Hf Hf O O O Hf O Hf O Hf O O Hf O O O O Hf O O O O O Hf Hf O O Hf Hf O O Hf Hf O Hf O O Hf O O O O O O O O Hf O Hf O Hf O O O O O O Hf O O O Hf Hf Hf Be O O Al O O O Be Al", "tags": "001110000111110001010111100110010101011101101011111100110110000000000011112222222112121111212222121111112121222222222121111222211122121211112111111111111", "positions_angstrom": [[10.264, 2.8, 5.753], [2.263, 7.018, 7.298], [6.461, 7.134, 12.29], [8.402, 9.589, 14.94], [4.223, 5.708, 12.905], [3.798, 2.827, 8.542], [10.419, 5.594, 7.793], [8.931, 3.667, 6.262], [3.517, 6.931, 6.294], [4.861, 7.175, 12.518], [7.702, 0.325, 10.501], [4.303, 2.539, 10.041], [5.585, 3.422, 13.89], [5.79, 1.933, 9.932], [2.628, 7.058, 8.878], [5.298, 7.05, 8.118], [6.586, 6.3, 8.71], [1.028, 0.154, 13.835], [7.691, 7.498, 8.776], [8.746, 6.439, 10.94], [1.378, 5.684, 7.114], [-0.215, 1.134, 13.777], [3.98, 0.335, 11.895], [7.474, 4.742, 12.502], [9.098, 2.523, 10.234], [4.754, 1.205, 6.601], [3.985, 2.627, 6.938], [3.384, 1.451, 10.861], [2.829, 9.768, 12.354], [5.816, 10.239, 8.572], [1.142, 0.468, 6.383], [3.115, 9.708, 15.127], [9.658, 3.0, 8.823], [4.566, 0.846, 13.294], [2.437, 2.69, 6.39], [0.319, 2.555, 14.4], [10.167, 6.987, 8.57], [7.296, 5.97, 11.498], [4.384, 3.878, 10.92], [5.2, 10.11, 11.094], [7.506, 3.908, 5.476], [1.481, 8.001, 11.015], [6.161, 0.353, 10.013], [3.308, 9.922, 7.693], [7.327, 2.179, 12.263], [5.055, 7.336, 6.531], [8.442, 1.521, 11.315], [9.024, 7.44, 9.678], [6.407, 5.646, 10.173], [9.43, 8.848, 10.287], [9.707, 1.088, 12.263], [3.406, 4.681, 11.907], [1.452, 8.335, 6.789], [1.031, 9.946, 8.79], [2.67, 7.072, 10.485], [2.529, 3.714, 12.83], [5.306, 8.948, 6.307], [2.401, 5.564, 11.003], [4.093, 7.555, 11.131], [5.923, 6.235, 5.666], [10.247, 4.506, 8.975], [1.723, 9.815, 7.368], [6.281, 4.722, 6.237], [6.855, 5.044, 7.726], [4.933, 3.802, 6.309], [8.547, 2.899, 7.645], [9.44, 5.187, 6.572], [0.447, 2.175, 8.238], [0.943, 2.064, 6.668], [4.836, 10.209, 7.266], [2.13, 9.536, 13.803], [7.068, 3.394, 13.306], [9.308, 2.227, 17.172], [1.738, 9.798, 17.886], [-0.032, 5.913, 22.074], [-0.038, 8.355, 22.135], [8.717, 1.967, 21.713], [1.713, 5.962, 20.115], [3.463, 5.912, 22.072], [1.714, 0.715, 20.131], [1.713, 7.208, 21.704], [1.765, 4.152, 14.559], [9.223, 0.488, 14.802], [8.714, 8.687, 20.322], [6.928, 7.186, 17.776], [5.216, 1.967, 21.713], [2.355, 7.889, 17.339], [5.237, 0.556, 17.918], [8.837, 5.41, 16.186], [1.539, 5.89, 17.792], [5.211, 5.966, 20.114], [6.914, 1.827, 18.081], [-0.033, 4.55, 20.597], [1.714, 3.433, 20.316], [6.965, 8.355, 22.137], [-0.035, 3.112, 22.132], [6.893, 9.846, 18.554], [8.714, 7.211, 21.706], [3.562, 9.97, 18.559], [4.746, 6.43, 16.213], [7.185, 4.636, 18.471], [3.319, 4.887, 18.299], [-0.17, 9.967, 18.492], [9.515, 3.571, 15.76], [3.464, 9.802, 20.613], [-0.106, 7.17, 17.128], [8.717, 5.963, 20.118], [-0.031, 6.888, 15.094], [6.966, 9.803, 20.616], [5.216, 3.438, 20.318], [6.966, 0.67, 22.09], [1.715, 1.965, 21.713], [-0.036, 9.802, 20.614], [8.718, 3.433, 20.314], [6.968, 4.549, 20.595], [-0.032, 0.668, 22.09], [3.463, 8.353, 22.134], [8.599, 0.592, 17.981], [3.466, 0.667, 22.089], [4.065, 2.141, 18.199], [3.259, 3.163, 15.635], [5.325, 1.262, 15.914], [1.003, 4.017, 16.628], [5.216, 8.691, 20.326], [6.968, 3.112, 22.128], [5.215, 0.719, 20.131], [5.214, 7.209, 21.704], [0.03, 5.117, 14.222], [8.719, 6.204, 17.985], [7.044, 9.731, 14.121], [3.464, 4.549, 20.596], [1.714, 8.688, 20.322], [5.716, 3.906, 16.748], [8.716, 0.714, 20.132], [-0.106, 5.033, 18.57], [6.963, 5.915, 22.068], [5.372, 9.231, 16.586], [2.444, 2.711, 17.426], [1.694, 0.985, 16.959], [2.053, 6.011, 15.627], [3.464, 3.11, 22.129], [5.227, -0.368, 14.705], [3.383, 7.61, 15.576], [5.375, 5.627, 17.815], [6.75, 8.749, 17.324], [1.569, 8.039, 14.204], [4.57, 8.108, 13.826], [5.013, 2.94, 15.429], [8.114, 9.543, 16.556], [9.231, 8.273, 14.515], [8.061, 3.156, 14.563], [6.73, 3.286, 17.739], [0.58, 9.103, 10.132]]}, "run_times": ["melt and quench of 2 cells with the learned potential PET-MAD, 64 runs (153 atoms): 2,022 to 5,559 s each on 4 vCPUs (AMD EPYC, Intel Xeon).", "r²SCAN relaxation, 128 runs (153 atoms): 87 to 717 s each on 16 vCPUs (AMD EPYC, Intel Xeon).", "HSE06 single point, 4 runs (153 atoms): 352 to 826 s each on 16 vCPUs (AMD EPYC, Intel Xeon)."]}